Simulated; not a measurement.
{"formula": "La4ZrN4", "space_group": "R-3m", "property": "electric field gradients and quadrupole couplings", "method": {"name": "r²SCAN+rVV10", "program": "dft", "known_error": "In our tests on 74 crystals, 83 quadrupole couplings of various elements lay typically 10% from the measured ones, and within 25% four times in five, though small ones can be far off."}, "notes": ["The gradients are for atoms at rest. Vzz is the tensor's principal value of largest size. A coupling is the size of eQVzz/h, for the isotope's tabulated quadrupole moment Q (Stone, IAEA, INDC(NDS)-0833, 2021). A site's number counts its element's sites in the structure's order."], "caution": "Some of these results are doubtful; see the notes after them.", "values": {"sites": {"La1": {"Vzz_1e21_V_per_m2": -18.6, "asymmetry": 0.0, "isotope": "139La", "quadrupole_coupling_size_MHz": 92.6, "highest_NQR_line_MHz": 19.8}, "La2": {"Vzz_1e21_V_per_m2": -11.9, "asymmetry": 0.0, "isotope": "139La", "quadrupole_coupling_size_MHz": 59.5, "highest_NQR_line_MHz": 12.7}, "Zr": {"Vzz_1e21_V_per_m2": 3.91, "asymmetry": 0.0, "isotope": "91Zr", "quadrupole_coupling_size_MHz": 16.6, "highest_NQR_line_MHz": 4.99}, "N1": {"Vzz_1e21_V_per_m2": 0.68, "asymmetry": 0.0, "Vzz_axis": "along c", "isotope": "14N", "quadrupole_coupling_size_MHz": 0.335, "highest_NQR_line_MHz": 0.251}, "N2": {"Vzz_1e21_V_per_m2": -0.52, "asymmetry": 0.0, "Vzz_axis": "along c", "isotope": "14N", "quadrupole_coupling_size_MHz": 0.259, "highest_NQR_line_MHz": 0.194}}}, "structure": {"cell": {"a": 3.525, "c": 47.141}, "sites": [["La", "6c", 0, 0, 0.2088], ["La", "6c", 0, 0, 0.3939], ["Zr", "3a", 0, 0, 0], ["N", "6c", 0, 0, 0.0962], ["N", "6c", 0, 0, 0.3083]], "relaxed_in": "r²SCAN+rVV10", "starting_structure": "a calculated one, made by putting other elements into a structure from the Materials Project or the Crystallography Open Database and relaxing it with the learned potential PET-OMat"}, "ground_state": {"method": "r²SCAN+rVV10", "program": "dft", "energy_above_hull_meV_per_atom": 57, "magnetic_order": "none"}, "notes_on_the_results": {"notes": ["By Löwdin's projections, N1's p orbital along the axis of Vzz holds 1.33 electrons, and the two across it 1.36 each on average; N2's p orbital along the axis of Vzz holds 1.40 electrons, and the two across it 1.40 each on average. These counts move charge from anions to cations, so they compare only between sites with like neighbours, and to about 0.03 electron. In our tests an imbalance of under 0.2 electron followed the gradient poorly.", "At La1, La2 and Zr, a coarser mesh of k-points may change the gradient by up to a quarter, or by 0.04 × 10²¹ V/m² where it is small."]}, "run_times": {"this_property": ["r²SCAN+rVV10 single point with electric field gradients, 2 runs (9 atoms): 11 s (1,323 k-points) and 16 s (2,704 k-points) on 16 vCPUs (AMD EPYC).", "r²SCAN+rVV10 single point (9 atoms, 675 k-points): 11 s on 16 vCPUs (AMD EPYC).", "Together these used 10 vCPU-minutes."]}}